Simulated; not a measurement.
{"formula": "SrGa2Sn", "space_group": "Pnma", "property": "Bader charges", "method": {"name": "r²SCAN, with Bader's analysis of the density", "program": "our DFT code", "known_error": "In our tests on over 100 crystals, our DFT code's and VASP's mean charges of an element differed by 0.01 e in the median, and by about 0.3 e at most, in perchlorates, where our DFT code's match a calculation with all the electrons."}, "notes": ["Sites are numbered by element in the order of the structure's list, and are given only where an element's atoms differ by 0.05 e or more.", "A Bader charge is not an oxidation state: in a salt it's usually smaller, and in an alloy it also counts how the atoms share the space.", "Our own script averages the atoms' charges, and gives any maximum of the density on a bond between two like atoms of a non-metal or metalloid to those atoms.", "Electrons between the atoms, as in an electride, count as an atom's unless the density has a maximum there.", "The values leave out spin–orbit coupling."], "structure": {"cell": {"a": 7.489, "b": 4.672, "c": 11.609}, "sites": [["Sr", "4c", 0.1347, 0.25, 0.1357], ["Ga", "4c", 0.032, 0.25, 0.6601], ["Ga", "4c", 0.1775, 0.25, 0.8541], ["Sn", "4c", 0.1503, 0.25, 0.432]], "relaxed_in": "r²SCAN", "starting_structure": "a calculated one from the Alexandria database"}, "values": {"mean_charges_e": {"Sr": 1.38, "Ga": -0.5, "Sn": -0.38}, "charges_of_unlike_sites_e": {"Ga1": -0.39, "Ga2": -0.61}, "mean_basin_volumes_Å3": {"Sr": 20.7, "Ga": 25.0, "Sn": 30.7}}, "ground_state": {"method": "r²SCAN", "program": "our DFT code", "energy_above_hull_meV_per_atom": 68, "magnetic_order": "none"}, "run_times": {"this_property": ["Our DFT code, r²SCAN single point with Bader charges (16 atoms, 240 k-points): 14 s on 16 vCPUs (AMD EPYC)."]}}